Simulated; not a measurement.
{"property": "hyperfine couplings of a paramagnetic defect, as ESR and ENDOR would see them", "host": "θ-Al₂O₃", "formula": "Al2O3", "defect": "F on a site of O next to Hf on a site of Al", "symbol": "F_O–Hf_Al", "charge": -1, "spin_S": "1/2", "lies_on": "site 1 of O's 3 kinds (3 Al at a mean 1.83 Å in the crystal) and site 2 of Al's 2 kinds (6 O at a mean 1.93 Å in the crystal)", "method": "Every coupling is calculated by DFT, and not measured, in the plane-wave PAW program VASP 6.6.1 (a patched build), with the tensors as in Szász, Hornos, Marsman and Gali (Phys. Rev. B 88, 075202). Each is under its method's name: the screened hybrid HSE06; DD-PBE0, an unscreened hybrid with a share of 1/ε∞ = 0.332 of exact exchange (with ε∞ from r²SCAN in our DFT code); the meta-GGA r²SCAN; or the GGA PBEsol. With less exact exchange a trapped carrier tends to spread further. The cell has 190 sites, on r²SCAN's lattice from our DFT code, with the Γ point alone, a cutoff of 400 eV and the PAW files Al_GW, F, Hf_sv and O. The starting structure and the spin came from an earlier search over sites, shapes and spins, in r²SCAN and HSE06 in our DFT code. HSE06 relaxed it at that spin, aiming at forces under 0.05 eV/Å. Each method was then made self-consistent at that one structure and spin, from HSE06's orbitals. The contact term includes VASP's perturbative term for the core's polarisation at F and O, which VASP finds with a GGA's potential in every method. It leaves out the frozen core's polarisation at Al and Hf. No quadrupole coupling is given for Hf, as the field gradient there depends too much on the PAW file or on spin–orbit coupling. The calculation is scalar-relativistic, with no spin–orbit coupling, and so has no g shift and no orbital term. It has no vibrations either. Nuclear spins, moments and abundances are from EasySpin's table, after Stone (IAEA INDC(NDS)-0658 and 0650).", "lab_check": "Couplings of a host's own d metal, or of a guest like it, with spin in its d shell are hardly checked, and may be as poor as those of other transition metals. For transition-metal guests' own nuclei, the method missed its check against 28 measured couplings: HSE06's median error in a coupling's size was 39%, with 8 within 30%. DD-PBE0's was 39%, r²SCAN's 51% and PBEsol's 48%. Even the 16 d³ and d⁵ ions of V to Fe, which have little orbital moment, were all too small in size in HSE06, by 30 to 57%. The 5 d⁷ and d⁸ ions of Co, Ni and Cu, whose orbital term is left out, were all too large, by 15 to 216%. For nuclei other than transition-metal guests' own, the method passed its check against 73 measured couplings of 45 centres: HSE06's median error in a coupling's size was 7%, with 65 within 30%. DD-PBE0's was 7%, r²SCAN's 10% and PBEsol's 19%. HSE06's median error in 16 measured quadrupole couplings' sizes was 8%, and 58 of 71 centres had the point group of their source's model. Signs weren't checked, and many of the measured values were read from abstracts or from others' tables. Another 8 measured centres have no finished calculation.", "known_error": "In tests in HSE06 on a few centres, the largest coupling of the atom with the most spin changed by up to 7% in a cell twice as large (5 centres, in SiC, AlN, Si₃N₄ and HfO₂), by up to 3% with a higher cutoff and finer grids (9 centres), and by under 1% when relaxed further (10). In the first two of those tests, weaker couplings changed by up to 11% and 6%. All of those were at the Γ point. For five more centres in smaller cells of InGaZnO₄, In₂O₃ and ZnO, three of them at a mean-value point, the higher cutoff and finer grids changed none by over 4%. In narrower gaps the spin reaches further, and the errors are larger: for Se⁺ in Si, in PBEsol, 512 sites on a mesh changed the nearest Si's coupling by about 20%, and a weaker one by over a factor of two. Each PAW file was tested on a few small radicals or free ions, against all-electron X2C in PySCF in the same functional, with the coupling's operator by our own code. Each isotope below has VASP's error in a for the worst test with s-like spin, and for the worst with pure p or d spin, whose a comes from polarisation alone, where there was such a test. Those errors are percentages of the all-electron HSE06 value, and a positive one lies on the side away from zero. With p or d spin, much of r²SCAN's and PBEsol's difference from HSE06 in a is this error in the core's treatment, so b and the atoms' spins compare the functionals more fairly. The field gradients weren't tested in that way. Quadrupole couplings of B, Zn, Ga, Ge and In may be somewhat off. Searching 61 defects again, with three times the random moves, found a lower state at 7 of their 183 stable charges (4%).", "definitions": "Couplings are for H = S·A·I, with the state's whole spin S, and include the sign of the isotope's magnetic moment. The isotropic part a is the contact term. The axial part b is half of the dipolar principal value of largest size, so an axial tensor has a + 2b along its axis and a − b across it. At g = 2, 28.0 MHz splits a line by 1 mT. Vzz is the electric field gradient's principal value of largest size, and η is |Vxx − Vyy|/|Vzz|. In the methods other than HSE06, b and Vzz are from the principal values whose axes lie nearest to HSE06's. An atom's spin is the net spin, in electrons, of all the space that is nearer to it than to any other atom, so a vacancy's is shared among its neighbours. The parts by angular momentum are those within its PAW sphere, which misses much of a diffuse orbital and can take in some of a neighbour's. Places are in Å from the defect's middle. They and the axes are in the Cartesian frame of the primitive cell below. A small v is a vacancy.", "notes": ["Spin lies in the d shell of Hf. Except in high-spin d⁵ and octahedral d³, the missing orbital term can change its couplings by up to a factor of three, or even their sign.", "The quadrupole coupling of Al may be somewhat too small, through its PAW file."], "structure_in_HSE06": {"in_words": "One F lies between the sites, with 2 Al at 1.88 to 1.93 Å, 1 Hf at 2.20 Å and 5 O at 2.25 to 2.39 Å. One Hf lies 0.33 Å from a 6-fold site of Al, with 5 O at 2.07 to 2.38 Å and 1 F at 2.20 Å. A 3-fold site of O is empty, 1.55 Å from the F and 1.56 Å from the Hf. Those two atoms are 2.20 Å apart.", "atoms_as_element_x_y_z_spin": ["F -1.09 0.36 0.16 0.05", "Hf 0.64 -0.81 -0.53 0.44", "Al 0.91 0.41 1.98 0.09", "Al -2.41 -0.94 -0.13 0.00", "Al -2.29 1.83 -0.14 0.00", "Al 0.84 2.02 -0.82 0.15", "O 2.70 -0.99 -0.41 0.00", "O 0.40 -2.63 0.46 0.06", "O -1.20 -1.11 -1.54 0.00", "O 0.89 0.56 -2.22 0.06", "O -2.14 -1.08 1.62 0.01", "O -1.07 2.01 -1.49 0.01", "O -2.06 1.95 1.61 0.00", "O 0.90 -2.55 -2.15 0.01", "O -3.39 0.48 -0.47 0.00"]}, "spin_on_all_atoms_by_element": {"HSE06": {"Al": 0.28, "F": 0.05, "Hf": 0.44, "O": 0.22}, "DD-PBE0": {"Al": 0.28, "F": 0.05, "Hf": 0.45, "O": 0.22}, "r²SCAN": {"Al": 0.29, "F": 0.05, "Hf": 0.43, "O": 0.23}, "PBEsol": {"Al": 0.3, "F": 0.05, "Hf": 0.41, "O": 0.24}}, "isotopes": {"¹⁹F": {"I": "1/2", "γ/2π_MHz/T": 40.078, "natural_abundance_percent": 100.0, "tests_on_radicals": {"with s-like spin": {"all_electron_a_in_HSE06_MHz": 999, "VASP's_error_percent": {"HSE06": -1, "r²SCAN": 7, "PBEsol": 0}}, "with pure p spin": {"all_electron_a_in_HSE06_MHz": 153, "VASP's_error_percent": {"HSE06": 32, "r²SCAN": 205, "PBEsol": 59}}, "VASP's_error_in_b_in_HSE06_percent": 1}}, "¹⁷⁷Hf": {"I": "7/2", "γ/2π_MHz/T": 1.728, "Q_barn": 3.37, "natural_abundance_percent": 18.6, "tests_on_radicals": {"with pure d spin": "none", "with s-like spin": {"all_electron_a_in_HSE06_MHz": 511, "VASP's_error_percent": {"HSE06": 10, "r²SCAN": 10, "PBEsol": 12}}, "VASP's_error_in_b_in_HSE06_percent": -7}}, "²⁷Al": {"I": "5/2", "γ/2π_MHz/T": 11.103, "Q_barn": 0.1466, "natural_abundance_percent": 100.0, "tests_on_radicals": {"with s-like spin": {"all_electron_a_in_HSE06_MHz": 640, "VASP's_error_percent": {"HSE06": -1, "r²SCAN": -5, "PBEsol": 0}}, "with pure p spin": {"all_electron_a_in_HSE06_MHz": -118, "VASP's_error_percent": {"HSE06": 4, "r²SCAN": 11, "PBEsol": -4}}, "VASP's_error_in_b_in_HSE06_percent": 0}}, "¹⁷O": {"I": "5/2", "γ/2π_MHz/T": -5.774, "Q_barn": -0.0256, "natural_abundance_percent": 0.038, "tests_on_radicals": {"with s-like spin": {"all_electron_a_in_HSE06_MHz": -275, "VASP's_error_percent": {"HSE06": 3, "r²SCAN": 15, "PBEsol": 6}}, "with pure p spin": {"all_electron_a_in_HSE06_MHz": -58.8, "VASP's_error_percent": {"HSE06": 5, "r²SCAN": 69, "PBEsol": 19}}, "VASP's_error_in_b_in_HSE06_percent": 2}}}, "about_the_shells": "No symmetry was imposed on the runs. The approximate point group has those of the crystal's operations that keep the nearby atoms within 0.07 Å (0.2 Å in a flexible network, if its bonds match), and the main spins and their couplings within 15%, in HSE06 or on a mesh if one was run. Spins and tensors are averaged over it, since the supercell and its k-point often have less symmetry than the defect. Where they split like nuclei by more than that, the group found is too low. A shell is the nuclei of one element that lie about as far from the defect's middle and whose principal values match within about 5% of the largest, by symmetry or by chance. Its values are their mean, and its place, neighbours and axis are those of one of them. Only the defect's own atoms, those with the most spin and the most strongly coupled are given, and none that lies nearly as close to the defect's image in the next cell. The values are for one frozen structure, whose spin can be gathered on fewer atoms than ESR finds. A real centre that hops or tunnels between like distortions shows their average, and one on another of the host's sites may differ.", "approximate_point_group": "C1", "shells": [{"nucleus": "¹⁹F", "count": 1, "role": "the defect's own", "place_Å": "-1.09 0.36 0.16", "from_the_nearest_atom_with_the_most_spin_Å": 2.2, "neighbours": "2 Al at 1.88 to 1.93 Å and 1 Hf at 2.20 Å", "spin_on_each_atom": {"HSE06": 0.053, "DD-PBE0": 0.053, "r²SCAN": 0.053, "PBEsol": 0.054}, "spin_in_its_sphere_in_HSE06": {"p": 0.013}, "isotropic_a_MHz": {"HSE06": 40.5, "DD-PBE0": 44.6, "r²SCAN": 75.6, "PBEsol": 17.1}, "core's_part_of_a_in_HSE06_MHz": -21.5, "axial_b_MHz": {"HSE06": 34.7, "DD-PBE0": 34.5, "r²SCAN": 34.0, "PBEsol": 36.8}, "principal_values_in_HSE06_MHz": [110, 13.0, -1.5], "axis_of_b_in_HSE06": "-0.18 -0.65 0.74"}, {"nucleus": "¹⁷⁷Hf", "count": 1, "role": "the defect's own and the one with the most spin in HSE06", "place_Å": "0.64 -0.81 -0.53", "neighbours": "5 O at 2.07 to 2.38 Å and 1 F at 2.20 Å", "spin_on_each_atom": {"HSE06": 0.44, "DD-PBE0": 0.446, "r²SCAN": 0.432, "PBEsol": 0.41}, "spin_in_its_sphere_in_HSE06": {"s": 0.003, "p": 0.009, "d": 0.353}, "isotropic_a_MHz": {"HSE06": 28.8, "DD-PBE0": 26.5, "r²SCAN": 48.9}, "axial_b_MHz": {"HSE06": -15.0, "DD-PBE0": -15.2, "r²SCAN": -13.3, "PBEsol": -14.9}, "principal_values_in_HSE06_MHz": [55.5, 32.0, -1.22], "axis_of_b_in_HSE06": "0.99 -0.10 0.11"}, {"nucleus": "²⁷Al", "count": 1, "place_Å": "0.84 2.02 -0.82", "from_the_nearest_atom_with_the_most_spin_Å": 2.86, "neighbours": "5 O at 1.85 to 2.03 Å", "spin_on_each_atom": {"HSE06": 0.15, "DD-PBE0": 0.151, "r²SCAN": 0.159, "PBEsol": 0.14}, "spin_in_its_sphere_in_HSE06": {"s": 0.027, "p": 0.032, "d": 0.009}, "isotropic_a_MHz": {"HSE06": 256, "DD-PBE0": 257, "r²SCAN": 276, "PBEsol": 248}, "axial_b_MHz": {"HSE06": 14.3, "DD-PBE0": 14.5, "r²SCAN": 15.2, "PBEsol": 13.1}, "principal_values_in_HSE06_MHz": [285, 242, 242], "axis_of_b_in_HSE06": "0.16 0.85 -0.51", "quadrupole_coupling_eQVzz/h_MHz": {"HSE06": -4.35, "DD-PBE0": -4.39, "r²SCAN": -4.42, "PBEsol": -4.1}, "η_in_HSE06": 0.31}, {"nucleus": "¹⁷O", "count": 1, "place_Å": "1.87 -1.04 2.49", "from_the_nearest_atom_with_the_most_spin_Å": 3.26, "neighbours": "3 Al at 1.76 to 1.81 Å", "spin_on_each_atom": {"HSE06": 0.046, "DD-PBE0": 0.046, "r²SCAN": 0.049, "PBEsol": 0.049}, "spin_in_its_sphere_in_HSE06": {"s": 0.005, "p": 0.029}, "isotropic_a_MHz": {"HSE06": -44.4, "DD-PBE0": -44.7, "r²SCAN": -47.9, "PBEsol": -43.7}, "core's_part_of_a_in_HSE06_MHz": 4.47, "axial_b_MHz": {"HSE06": -6.76, "DD-PBE0": -6.73, "r²SCAN": -7.23, "PBEsol": -6.82}, "principal_values_in_HSE06_MHz": [-57.9, -37.9, -37.3], "axis_of_b_in_HSE06": "0.63 -0.14 0.76", "quadrupole_coupling_eQVzz/h_MHz": {"HSE06": 3.53, "DD-PBE0": 3.57, "r²SCAN": 3.37, "PBEsol": 3.23}, "η_in_HSE06": 0.34}, {"nucleus": "²⁷Al", "count": 1, "place_Å": "0.91 0.41 1.98", "from_the_nearest_atom_with_the_most_spin_Å": 2.8, "neighbours": "3 O at 1.80 to 1.89 Å", "spin_on_each_atom": {"HSE06": 0.086, "DD-PBE0": 0.083, "r²SCAN": 0.08, "PBEsol": 0.102}, "spin_in_its_sphere_in_HSE06": {"s": 0.002, "p": 0.012, "d": 0.008}, "isotropic_a_MHz": {"HSE06": 12.8, "DD-PBE0": 5.94, "r²SCAN": -1.61, "PBEsol": 55.2}, "axial_b_MHz": {"HSE06": 11.9, "DD-PBE0": 12.0, "r²SCAN": 12.6, "PBEsol": 10.7}, "principal_values_in_HSE06_MHz": [36.5, 5.96, -4.02], "axis_of_b_in_HSE06": "0.48 0.73 0.48", "quadrupole_coupling_eQVzz/h_MHz": {"HSE06": -11.9, "DD-PBE0": -12.2, "r²SCAN": -11.7, "PBEsol": -10.7}, "η_in_HSE06": 0.86}, {"nucleus": "²⁷Al", "count": 1, "place_Å": "0.76 -3.95 -0.79", "from_the_nearest_atom_with_the_most_spin_Å": 3.15, "neighbours": "6 O at 1.85 to 1.98 Å", "spin_on_each_atom": {"HSE06": 0.005, "DD-PBE0": 0.005, "r²SCAN": 0.005, "PBEsol": 0.006}, "spin_in_its_sphere_in_HSE06": {"s": 0.003, "p": 0.002, "d": 0.001}, "isotropic_a_MHz": {"HSE06": 29.8, "DD-PBE0": 28.4, "r²SCAN": 30.5, "PBEsol": 35.6}, "axial_b_MHz": {"HSE06": 1.11, "DD-PBE0": 1.11, "r²SCAN": 1.15, "PBEsol": 1.15}, "principal_values_in_HSE06_MHz": [32.0, 28.8, 28.6], "axis_of_b_in_HSE06": "-0.17 0.87 0.45", "quadrupole_coupling_eQVzz/h_MHz": {"HSE06": -1.72, "DD-PBE0": -1.75, "r²SCAN": -1.61, "PBEsol": -1.62}, "η_in_HSE06": 0.75}, {"nucleus": "¹⁷O", "count": 1, "place_Å": "0.89 0.56 -2.22", "from_the_nearest_atom_with_the_most_spin_Å": 2.19, "neighbours": "3 Al at 1.79 to 2.03 Å and 1 Hf at 2.19 Å", "spin_on_each_atom": {"HSE06": 0.057, "DD-PBE0": 0.057, "r²SCAN": 0.058, "PBEsol": 0.057}, "spin_in_its_sphere_in_HSE06": {"s": 0.002, "p": 0.024}, "isotropic_a_MHz": {"HSE06": -16.4, "DD-PBE0": -17.3, "r²SCAN": -24.5, "PBEsol": -11.7}, "core's_part_of_a_in_HSE06_MHz": 4.36, "axial_b_MHz": {"HSE06": -6.77, "DD-PBE0": -6.79, "r²SCAN": -6.64, "PBEsol": -6.61}, "principal_values_in_HSE06_MHz": [-30.0, -9.95, -9.36], "axis_of_b_in_HSE06": "0.03 0.78 0.62", "quadrupole_coupling_eQVzz/h_MHz": {"HSE06": 1.98, "DD-PBE0": 1.99, "r²SCAN": 1.91, "PBEsol": 1.83}, "η_in_HSE06": 0.74}, {"nucleus": "¹⁷O", "count": 1, "place_Å": "2.69 1.97 -0.48", "from_the_nearest_atom_with_the_most_spin_Å": 3.46, "neighbours": "3 Al at 1.74 to 1.87 Å", "spin_on_each_atom": {"HSE06": 0.019, "DD-PBE0": 0.019, "r²SCAN": 0.019, "PBEsol": 0.02}, "spin_in_its_sphere_in_HSE06": {"s": 0.003, "p": 0.01}, "isotropic_a_MHz": {"HSE06": -23.7, "DD-PBE0": -23.8, "r²SCAN": -25.0, "PBEsol": -23.3}, "core's_part_of_a_in_HSE06_MHz": 1.31, "axial_b_MHz": {"HSE06": -2.36, "DD-PBE0": -2.37, "r²SCAN": -2.51, "PBEsol": -2.33}, "principal_values_in_HSE06_MHz": [-28.4, -21.4, -21.3], "axis_of_b_in_HSE06": "0.81 0.55 -0.20", "quadrupole_coupling_eQVzz/h_MHz": {"HSE06": 4.07, "DD-PBE0": 4.09, "r²SCAN": 3.94, "PBEsol": 3.84}, "η_in_HSE06": 0.32}], "agreement_between_methods": {"about": "Each is against HSE06. The overlap is 1 − Σ|s − s′|/Σ(|s| + |s′|) over all atoms, and is 1 where their spins are the same. The counts and the mean are over the shells above that have a principal value of 5 MHz or more in HSE06, and the mean is of the changes' sizes, in the principal value whose axis lies nearest to that of HSE06's largest.", "DD-PBE0": {"overlap_of_the_atoms'_spins": 0.99, "shells_with_the_same_sign_of_a": "8 of 8", "same_strongest_shell": true, "mean_change_in_the_largest_principal_value_percent": 4}, "r²SCAN": {"overlap_of_the_atoms'_spins": 0.98, "shells_with_the_same_sign_of_a": "7 of 8", "same_strongest_shell": true, "mean_change_in_the_largest_principal_value_percent": 18}, "PBEsol": {"overlap_of_the_atoms'_spins": 0.96, "shells_with_the_same_sign_of_a": "8 of 8", "same_strongest_shell": true, "mean_change_in_the_largest_principal_value_percent": 21}}, "host_crystal": {"space_group": "C2/m", "primitive_cell_Å": ["0.0000 2.9100 0.0000", "-1.3533 0.0000 5.4554", "5.9045 -1.4550 -0.0128"], "supercell_matrix": [[4, -1, 0], [1, -1, -2], [3, 2, 1]], "nearest_image_Å": 12.9}, "run_times": ["a rough start in PBEsol or PBEsol+U, an HSE06 relaxation, and the couplings in HSE06 and then in the three other methods, in VASP (190 atoms): 5,743 s on 16 vCPUs (AMD EPYC)."]}